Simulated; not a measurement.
{"formula": "Sr2PtAuIn4", "space_group": "Amm2", "property": "Bader charges", "method": {"name": "r²SCAN, with Bader's analysis of the density", "program": "our DFT code", "known_error": "In our tests on over 100 crystals, our DFT code's and VASP's mean charges of an element differed by 0.01 e in the median, and by about 0.3 e at most, in perchlorates, where our DFT code's match a calculation with all the electrons."}, "notes": ["A Bader charge is not an oxidation state: in a salt it's usually smaller, and in an alloy it also counts how the atoms share the space.", "Our own script averages the atoms' charges, and gives any maximum of the density on a bond between two like atoms of a non-metal or metalloid to those atoms.", "Electrons between the atoms, as in an electride, count as an atom's unless the density has a maximum there.", "The values leave out spin–orbit coupling."], "structure": {"cell": {"a": 7.872, "b": 4.549, "c": 11.243}, "sites": [["Sr", "2a", 0, 0, 0], ["Sr", "2b", 0.5, 0, 0.126], ["Pt", "2a", 0, 0, 0.2799], ["Au", "2b", 0.5, 0, 0.8424], ["In", "4c", 0.1918, 0, 0.7115], ["In", "4c", 0.2986, 0, 0.4137]], "relaxed_in": "r²SCAN", "starting_structure": "a calculated one from the Open Quantum Materials Database"}, "values": {"mean_charges_e": {"Sr": 1.37, "Pt": -1.5, "Au": -1.33, "In": 0.02}, "mean_basin_volumes_Å3": {"Sr": 19.8, "Pt": 28.4, "Au": 28.6, "In": 26.2}}, "ground_state": {"method": "r²SCAN", "program": "our DFT code", "energy_above_hull_meV_per_atom": 7, "magnetic_order": "none"}, "run_times": {"this_property": ["Our DFT code, r²SCAN single point with Bader charges (8 atoms, 540 k-points): 53 s on 4 vCPUs (AMD EPYC)."]}}